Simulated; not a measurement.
{"property": "adsorption energy", "adsorbate": "HF", "adsorbate_name": "hydrogen fluoride", "adsorbate_formula": "HF", "surface": "bare NiO(100)", "series": ["Adsorption of the hydrides of C, N, O and F on bare NiO(100), changing the element", "Adsorption of the hydrogen halides on bare NiO(100), changing the halogen", "Adsorption of HF on bare oxides, changing the oxide"], "definition": "The energy of the slab with one adsorbate, less those of the relaxed clean slab and the free adsorbate, so that a negative one means binding. It has no zero-point, thermal or spin–orbit term.", "method": "Plane-wave PAW DFT, with a dipole correction and Gaussian smearing of 0.01 eV, extrapolated to none. r²SCAN+rVV10 relaxed the slabs at a cutoff of 570 eV with the Γ point. rev-vdW-DF2, RPBE-D3 and HSE06-D3 are self-consistent single points on those structures, at 510 eV. D3 is the dftd3 library's, with zero damping for RPBE and Becke–Johnson damping for HSE06. The free adsorbate is in a box, at Γ. The DFT code's cutoffs are the middle of a smooth edge, and its single points have its search for lower electronic states. Its runs with the adsorbate are spin-polarised, with a free moment.", "slab": "The slab was cut from the bulk crystal, with 3 planes, of which the lowest is held. Its (111) planes of Ni have opposed moments, and the lattice is cubic, at that state's relaxed volume. Its back is bare and relaxed. Its cell has 48 Ni and 48 O, and one adsorbate on one side, which is 0.73 per nm².", "search": "The learned potential PET-MAD with D3 and another learned potential proposed poses from 208 starts and 24 further moves. DFT took a few steps in 12 trials, and went on to relax 4. The search was for the whole molecule, and didn't look for its reactions, whose products may lie much lower. Starts were put in contact, so a barrier may lie between the gas and a structure here.", "known_errors": "Against 25 measured energies of small molecules on bare MgO, TiO₂ and ZnO, r²SCAN+rVV10 passed our check. It missed them by 0.12 eV on average (20% of their mean), always binding too strongly, and changes between like cases by 0.08 eV (23%). The other methods' errors in the energies were 9% in rev-vdW-DF2, 17% in RPBE-D3, 24% in HSE06-D3 and 19% in ωB97M-V. None of those adsorbates had F, so this case counts as unchecked. In 76 adsorptions of molecules on silicon and, less often, its oxide and nitride, mostly weak ones, the mean differences from our values corrected to CCSD(T) were 8% (0.05 eV) for r²SCAN+rVV10, 10% for rev-vdW-DF2, 12% for ωB97M-V, 15% for RPBE-D3 and 17% for HSE06-D3. In 70 random cases, two searches that were at least as thorough as this one differed by over 0.05 eV in five (by up to 1.2 eV, or about 50%), and in a sixth only one of them found a minimum with the molecule whole. So a lower structure is missed in a few per cent or more. In 25 cases, 1.3 to 2 times the area moved the energy by 0.02 eV on average (1%), and 0.19 at most. In 27 cases on nine crystalline faces, a slab half as thick again moved it by 0.01 eV on average (1%) and 0.08 at most, but on rutile TiO₂(110) the thickness moved it by up to 0.3 eV (12%).", "notes": ["No Hubbard U is applied to Ni."], "lower_product_from_another_start": {"about": "So in r²SCAN+rVV10 the whole adsorbate is at best metastable. The barrier to this wasn't calculated and may be high, and other products may lie lower.", "binding": "It is split into F (bonded to the surface's Ni) and H (bonded to the surface's O). Within the adsorbate 1 F–H bond opened.", "energy_from_the_same_zero_eV": {"r²SCAN+rVV10": -0.74, "rev-vdW-DF2": -0.53, "RPBE-D3": -0.49, "HSE06-D3": -0.66}}, "in_r²SCAN+rVV10": {"geometry": {"about": "A bond here is a distance within 0.4 Å of the sum of two covalent radii, or 0.3 Å with H.", "binding": "Its F is bonded to 1 Ni of the surface. It donates 1 hydrogen bond.", "bonds_to_the_surface": {"adsorbate F to surface Ni (which had bonds to 5 O)": {"ang": [2.12], "bond_index_ICOBI": [0.14]}}, "hydrogen_bonds_ang": [{"adsorbate F–H···O": 1.3}], "height_of_its_lowest_F_over_the_outermost_Ni_and_O_ang": 1.99, "its_most_changed_bonds_free_and_adsorbed_ang": {"F–H": [[0.921, 1.08]]}, "largest_move_in_the_slab_but_for_H_ang": {"O": 0.14}, "shortest_distance_to_its_periodic_images_ang": 11.2}, "parts_of_the_energy_eV": {"straining_the_slab": 0.16, "straining_the_adsorbate": 0.53, "joining_the_two_in_those_shapes": -1.41}, "rVV10's_term_within_the_whole_eV": -0.09, "bader_charges_e": {"net_on_the_adsorbate's_atoms": -0.09, "at_its_closest_bonds_before_and_after": {"adsorbate F": [-0.72, -0.76], "surface Ni (which had bonds to 5 O)": [1.25, 1.29]}}, "dipole_of_the_free_adsorbate_debye": 1.79, "shift_of_the_vacuum_level_on_adsorption_eV": 0.37, "moments_muB": {"free_adsorbate": 0.0, "clean_slab": 0.0, "slab_with_the_adsorbate": 0.0, "of_which_on_the_adsorbate_by_hirshfeld": 0.02, "sum_of_the_slab's_atoms'_sizes_clean_and_covered": [77.9, 78.0]}, "vibrations": {"about": "Harmonic and unscaled. The slab is fixed but for atoms bonded to the adsorbate (unless 6.5 or more times as heavy as their partner), so some modes are partly the slab's. The zero-point change is with all of it fixed. The adsorbed list has only modes with over 12% of their kinetic energy on the adsorbate. Modes against the surface are rough, and those under 100 cm⁻¹ aren't listed.", "free_per_cm": [4092], "adsorbed_per_cm": [1638, 1164, 1093, 290, 247, 172, 129, 117], "change_of_zero_point_energy_on_adsorption_eV": 0.02}, "structure": {"about": "In Å, from the slab's nearest atom, with z along the outward normal.", "cell_ang": [[11.737, 0.0, 0.0], [0.0, 11.737, 0.0], [0.0, 0.0, 21.0]], "adsorbate": ["F 0.99 -0.99 1.88", "H 0.41 -0.41 1.16"], "nearest_atoms_of_the_slab": ["O 0.00 0.00 0.00", "Ni 1.57 -1.57 -0.07", "Ni 1.55 1.44 -0.13", "Ni -1.44 -1.55 -0.13", "O 0.04 -3.00 -0.14", "O 3.00 -0.04 -0.14", "Ni -1.45 1.44 -0.12", "Ni 0.08 -0.07 -2.16", "O 3.02 -3.02 -0.12", "O 0.06 2.88 -0.11", "O -2.89 -0.06 -0.11", "O 1.54 -1.53 -2.15"]}}, "orbital_levels_from_the_vacuum_eV": {"about": "A thin slab's edges differ from a thick crystal's, and may be those of either face. An empty level within 1.2 eV of the vacuum is left out.", "r²SCAN+rVV10": {"clean_slab_over_the_whole_zone": {"highest_filled": -4.78, "lowest_empty": -2.9}, "free_adsorbate": {"highest_filled": -10.07}, "with_the_adsorbate_on_the_mesh": {"highest_filled": -5.14, "lowest_empty": -3.27, "shares_of_those_on_the_adsorbate": [0.0, 0.0]}}, "HSE06": {"clean_slab_over_the_whole_zone": {"highest_filled": -5.59, "lowest_empty": -2.0}, "free_adsorbate": {"highest_filled": -11.42}, "with_the_adsorbate_on_the_mesh": {"highest_filled": -6.01, "lowest_empty": -2.37, "shares_of_those_on_the_adsorbate": [0.0, 0.01]}}}, "runs_below": "They are those on the slab with its adsorbate, and any that ran out of memory. The references' had like inputs, and are left out with their warnings. The first steps were stopped after six on purpose, which the DFT code can call a failure.", "run_times": ["relaxations with a learned potential, and not DFT (98 atoms): 22 s on one shared H100.", "search for poses with the learned potential PET-MAD-S 1.6.0 and D3 (98 atoms): 1,101 s on 16 vCPUs (AMD EPYC).", "r²SCAN+rVV10 first steps from several poses in the DFT code, 4 runs (98 atoms): 276 to 670 s each on 8 vCPUs (AMD EPYC).", "r²SCAN+rVV10 relaxation, 4 runs (98 atoms): 75 to 387 s each on 8 vCPUs (AMD EPYC).", "r²SCAN+rVV10 forces at displaced structures, for vibrations, in the DFT code (98 atoms): 1,262 s on 8 vCPUs (AMD EPYC).", "r²SCAN+rVV10 single point, 2 runs (98 atoms): 383 to 709 s each on 8 vCPUs (AMD EPYC).", "rev-vdW-DF2 and RPBE single points, 2 runs (98 atoms): 365 to 470 s each on 8 vCPUs (AMD EPYC).", "HSE06 single point, 2 runs (98 atoms): 28 to 38 s each on one H200."]}